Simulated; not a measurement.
{"formula": "Fe2AlB2", "space_group": "Cmmm", "property": "dilute substitutional solute", "of": {"solute": "Mn"}, "method": {"name": "r²SCAN supercell, relaxed in a fixed cell and corrected for its strain", "program": "dft", "known_error": "In pure non-magnetic metals, plain r²SCAN missed 22 measured heats of solution by 0.13 eV on average and up to 0.5, 32 changes of volume by 0.6 Å³ and up to 3.8, with transition metals' the worst, and 18 bindings with a vacancy by 0.07 eV and up to 0.2, and all three heats at saturation were 0.3 to 0.7 eV too high; no compound was checked; no magnet was checked in this functional."}, "notes": ["One atom of Mn took the place of one of Fe or Al or B in a ferromagnetic supercell of 100 atoms that repeats every 10.7 Å, and the atoms were relaxed in the fixed cell. Each of three unlike sites was calculated.", "The remaining notes are on the crystal's structure and ground state.", "r²SCAN puts the magnetic metals Cr, Fe and Co too low in energy beside many of their compounds, so one that has been made can seem unstable, most of all where that element is among its competing phases.", "r²SCAN can give a metal moments that are too large, or that the real one lacks, and can choose the wrong order."], "caution": "The crystal's structure or ground state is in some doubt; see the notes after the results.", "values": {"replaces": "Fe", "heat_of_solution_from_its_element_eV": -0.73, "chemical_potential_of_the_replaced_atom_for_that_heat_from_its_element_eV": -0.69, "replaces_at_saturation": "Al", "heat_of_solution_at_saturation_eV": 0.09, "change_of_volume_Å3_per_solute_atom": -0.2, "solute_moment_μB": 1.5}, "structure": {"cell": {"a": 2.89, "b": 10.939, "c": 2.864}, "sites": [["Fe", "4i", 0, 0.1472, 0], ["Al", "2c", 0.5, 0, 0.5], ["B", "4j", 0, 0.2943, 0.5]], "relaxed_in": "r²SCAN", "starting_structure": "a measured one from the Crystallography Open Database"}, "ground_state": {"method": "r²SCAN", "program": "dft", "energy_above_hull_meV_per_atom": 5, "magnetic_order": "ferromagnetic"}, "notes_on_the_results": {"notes": ["Its heat of solution on Fe is −0.73 eV, counted from antiferromagnetic δ-Mn (space group Im-3m, lower in r²SCAN than its usual form), so dissolving it gives off heat. That is for the growth of the host that favours the solute most, with a chemical potential, counted from the element at 0 K, of −0.69 eV for Fe, in equilibrium with solid Al₂₃B₅₀ from the Materials Project and solid Fe₄Al₁₃ from the Materials Project. The heat would be −0.54 eV on Al and 3.59 eV on B, in the growth that favours each. So those differences needn't be site preferences. The Mn prefers the site of Fe to that of Al by 0.63 eV where the host is grown poorest in Fe, the site of Al to that of Fe by 0.29 eV where it is poorest in Al, and the site of Al to that of Fe by 0.23 eV where it is poorest in B. At saturation the heat on Al is 0.09 eV, with chemical potentials, counted from the elements at 0 K, of −0.52 eV for Mn and −0.39 eV for Al, in equilibrium with solid MnFeB₂ from our own calculations, solid Fe₂Al from Alexandria and solid Fe₂B from the Materials Project. That heat depends on how stable solid MnFeB₂ and solid Fe₂Al really are, for which only a predicted structure was used. The higher the heat at saturation, the less dissolves.", "With the Mn on Fe, relaxing moves the nearest atoms: 6 B by under 0.01 Å. The Mn stays on the site, and as nearest neighbours has 6 B at 2.13 Å. By the cell's stress and the host's bulk modulus, each atom of Mn would hardly change the crystal's volume, by −0.2 Å³. The Mn has a moment of 1.48 μB, along the host's. It changes the crystal's net moment by −0.87 μB.", "On Al the Mn would change the volume by +0.7 Å³, has a moment of 3.24 μB along the host's, and has 2 B at 2.23 Å and 8 Fe at 2.61 Å. On B it would change the volume by +11.7 Å³, has a moment of 2.56 μB along the host's, and has 2 B at 1.97 Å, 6 Fe at 2.27 to 2.35 Å and 1 Al at 2.27 Å.", "No site between the atoms was calculated. Each cell was relaxed again after the Mn had been pushed 0.3 Å off its place, so that no symmetry could hold it. That gained no more than 0.02 eV. A lower form may still have been missed. Zero-point motion and the entropy of vibrations are left out.", "The remaining notes are on the crystal's structure and ground state.", "The crystal lies 5 meV per atom above another structure of this formula, one from our own calculations in space group Pbam."]}, "run_times": {"this_property": ["Choice of a supercell: 2 s on 16 vCPUs (AMD EPYC).", "r²SCAN single point (5 atoms, 3,840 k-points, spin-polarised): 40 s on 16 vCPUs (AMD EPYC).", "r²SCAN single point, 11 runs (spin-polarised): from 40 s (5 atoms, 3,840 k-points) to 5.4 min (100 atoms, 192 k-points) on 16 vCPUs (AMD EPYC), summing to 22 min.", "r²SCAN relaxation in a fixed cell, 9 runs (100 atoms, 16 k-points, spin-polarised): from 62 s (4 steps) to 3.0 min (6 steps) on 16 vCPUs (AMD EPYC), summing to 15 min.", "Together these used 10 vCPU-hours.", "Its runs, timed or not, include those on the perfect crystal, but not any shared ones behind its elements' energies and its competing phases."]}}